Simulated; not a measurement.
{"formula": "K3Cu2Br2Cl5", "space_group": "I4/mmm", "property": "magnetic ordering temperature, exchange couplings and magnons", "method": {"name": "r²SCAN linear response, with a classical Monte Carlo", "program": "The DFT code and UppASD 6.0.2"}, "notes": ["These values belong to the calculated collinear order, which may well not be the real one, and another order would have others.", "The spins are turned slightly, with all the electrons free to relax, and the energy is mapped on E = −Σ J e·e over pairs of unit vectors, so a positive J favours parallel spins.", "The response leaves out the U with which the crystal was relaxed.", "The model leaves out anisotropy, which can hold a collinear order against a small gain.", "The Curie–Weiss temperature is much rougher than an ordering temperature, and can have the wrong sign where couplings compete.", "A coupling's neighbours are the number of such pairs that an atom of its first site has, on average.", "The remaining notes are on the crystal's structure and ground state.", "r²SCAN+U+rVV10 can choose the wrong magnetic order, or give one to a crystal that really has none."], "caution": "Some of these results are doubtful; see the notes after them.", "values": {"neel_temperature_K": null, "mean_field_temperature_K": null, "curie_weiss_temperature_K": -99, "model_keeps_the_order": false, "magnon_bandwidth_meV": null, "mean_spins_with_what_they_induce_μB": {"Cu": 0.59}, "chief_couplings": [{"pair": "Cu–Cu", "distance_Å": 4.74, "neighbours": 1, "spins": "opposed", "J_meV": -14.5}, {"pair": "Cu–Cu", "distance_Å": 4.86, "neighbours": 4, "spins": "parallel", "J_meV": 4.7}, {"pair": "Cu–Cu", "distance_Å": 6.79, "neighbours": 4, "spins": "opposed", "J_meV": -4.5}, {"pair": "Cu–Cu", "distance_Å": 6.87, "neighbours": 4, "spins": "parallel", "J_meV": -0.9}, {"pair": "Cu–Cu", "distance_Å": 8.5, "neighbours": 4, "spins": "opposed", "J_meV": 0.05}, {"pair": "Cu–Cu", "distance_Å": 9.72, "neighbours": 4, "spins": "parallel", "J_meV": -2.9}, {"pair": "Cu–Cu", "distance_Å": 10.81, "neighbours": 4, "spins": "opposed", "J_meV": 0.7}, {"pair": "Cu–Cu", "distance_Å": 10.87, "neighbours": 8, "spins": "parallel", "J_meV": -0.8}]}, "structure": {"cell": {"a": 4.86, "c": 25.029}, "sites": [["K", "2a", 0, 0, 0], ["K", "4e", 0, 0, 0.1744], ["Cu", "4e", 0, 0, 0.4053], ["Br", "4e", 0, 0, 0.3058], ["Cl", "2b", 0, 0, 0.5], ["Cl", "8g", 0, 0.5, 0.0915]], "relaxed_in": "r²SCAN+U+rVV10 (U = 3 eV on Cu)", "starting_structure": "a calculated one from the Alexandria database"}, "ground_state": {"method": "r²SCAN+U+rVV10", "program": "dft", "energy_above_hull_meV_per_atom": 30, "magnetic_order": "antiferromagnetic"}, "notes_on_the_results": {"notes": ["An oxide or a halide without a gap is often a false metal, whose couplings can be far from the real crystal's.", "In this calculation it is a metal.", "All of one atom's couplings add up to: Cu +34.8 meV. In such a sum each counts as positive where it favours this order. The model fades them out between 12 and 24 Å, and each sum is of the faded ones, though the chief couplings are given whole. In the model, parallel spins lie 30 meV per spin above this order, with the structure held.", "Cooled in UppASD, the model ends in a spiral or canted state, 1.4 meV per spin below this order. That gain is 7.4% of the cooled state's energy. In that state the Cu–Cu pairs at 4.86 Å that are parallel in this order have a mean cosine of +0.45, and the Cu–Cu pairs at 9.72 Å that are parallel in this order have a mean cosine of −0.60.", "In a classical Monte Carlo (UppASD) the cooled state orders at 33 K, against 145 K in mean field. Since that state isn't the collinear order that was calculated, neither of its temperatures is given as a value. Couplings from small turns may not hold so far from the calculated order, so they suggest only that turning some spins would lower it. Moments this small change their size as they turn, which the model leaves out, so the temperatures may be wrong by a factor of two or more.", "The response is on a k-mesh of 288 points, with a smearing of 0.1 eV.", "A metal's distant couplings converge slowly. In our test on 142 metals of up to 16 atoms, by the force theorem, a k-mesh 1.5 times as fine, with the couplings faded out by 36 Å, changed the mean-field temperature by a median 1%. It changed those stiffnesses and magnon speeds that we would give as values by a median 3%, and one in ten by over 14%, and it reversed the order's stability against small turns in 9 of the metals.", "The remaining notes are on the crystal's structure and ground state.", "The crystal comes out as a metal with its U, which suits insulators: a U favours moments, and an order of charges or orbitals that would open a gap can be missed."]}, "run_times": {"this_property": ["r²SCAN single point (12 atoms, 64 k-points, spin-polarised, light settings): 43 s on 4 vCPUs (Intel Xeon).", "r²SCAN single point with exchange couplings (12 atoms, 288 k-points, spin-polarised): 12 min on 8 vCPUs (Intel Xeon).", "UppASD, classical Heisenberg Monte Carlo temperature scan with the model's ground state (2 spins and 362 couplings per cell, supercells of some thousands of spins): 14 min on 2 vCPUs (Intel Xeon).", "UppASD, classical Heisenberg Monte Carlo temperature scan with the model's ground state, repeated with runs 16 times as long (2 spins and 362 couplings per cell, supercells of some thousands of spins): 21 min on 16 vCPUs (AMD EPYC).", "Together these used 7.7 vCPU-hours."]}}